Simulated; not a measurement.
{"material": "amorphous Ti₀.₉Tb₀.₁O₁.₉₅ on 4H-SiC", "family": "amorphous insulators on GaN and silicon carbide", "design": {"channel": "4H-SiC", "host": "Ti", "guest": "Tb", "share": 0.1, "nitrogen": 0}, "what": "one periodic stack of amorphous Ti₀.₉Tb₀.₁O₁.₉₅ and 4H-SiC(0001), with two interfaces", "formula": "Tb4Ti31C120H24O80Si120", "method": "Quenched from the melt with the learned potential PET-MAD, and partly relaxed in r²SCAN (our DFT code) with the channel's inner planes held. The barriers use this stack's line-up, HSE06 edges for the channel, and dielectric-dependent PBE0 edges for the vibrating glass. The channel is two mirrored halves, whose backs are capped with hydrogen and face each other across a gap.", "check_against_measurements": {"summary": "Barriers for holes were compared with 18 photoemission values from three groups, mostly of simple oxides on GaN. A change of insulator within one group's values was 0.63 eV off, against 1.03 eV for predicting no change, but among the metal oxides alone it was hardly better than predicting no change. Barriers for electrons failed the same check (1.6 eV off, no better than no change), and oxynitrides, the interface's own dipole and the other properties are unchecked.", "properties": {"barrier for holes": {"bar": "missed, with an error in a change of 0.63 eV, where 0.5 was allowed and predicting no change gives 1.03", "least_change_taken_as_resolved": "0.65 eV"}}, "failed": {"barrier for electrons": "an error in a change of 1.63 eV, against a bar of 0.50 and 1.60 for predicting no change"}}, "known_limit": "Against 12 measured cases on GaN and SiC, ten of this method's conduction edges were within about 0.8 eV, as often high as low. MgO's was about 3 eV too low, and that of an oxide of Al and Ti 1.5 eV too high. So a change in the barrier for electrons between insulators was no better than predicting none. Where our DFT code holds a lanthanide's 4f shell in the core, it uses pslibrary's PAW files with an added f projector. That projector was set by agreement with VASP, so a repeat in VASP isn't wholly independent.", "caveats": ["The learned potential treated Tb as Y. DFT has Tb with its 4f shell in the core, so the edges leave out any 4f levels.", "By our own rule, a cell is partly crystallised if its cations' strongest Bragg peak is over half a perfect crystal's. Glassy ones have 0.15 to 0.4 of it, and some lie between.", "The hybrid's gaps of these glasses can miss those of real films by about 2 eV either way. Silica's is 9.9 eV against a measured 8.9 (Afanas'ev and Stesmans, 2000), and MgO's barriers on GaN are 2.3 eV for holes and 0.1 for electrons, against a measured 1.2 and 2.8 (Supardan and colleagues, 2019)."], "quench_ps": 13.8, "partly_crystallised": false, "strongest_bragg_peak_of_the_cations": 0.298, "barriers_ev": {"electrons": -0.446, "holes": 2.013}, "r2scan_gap_at_one_k_point_ev": 1.66, "largest_force_left_ev_angstrom": 0.074, "structure_from_learned_potential": {"lattice_angstrom": [[9.228, 5.328, 0.0], [-9.228, 5.328, 0.0], [0.0, 0.0, 45.097]], "sites_fractional": [["Si", 0.0025, 0.5039, 0.6076], ["Si", 0.1662, 0.8359, 0.6073], ["Si", 0.9979, 0.0035, 0.6094], ["Si", 0.1679, 0.3353, 0.6084], ["Si", 0.3331, 0.6715, 0.6072], ["Si", 0.3368, 0.1702, 0.6087], ["Si", 0.4977, 0.5007, 0.6081], ["Si", 0.6642, 0.8378, 0.607], ["Si", 0.5005, 0.004, 0.6074], ["Si", 0.6645, 0.333, 0.607], ["Si", 0.8301, 0.668, 0.6094], ["Si", 0.8386, 0.1724, 0.608], ["C", 0.1667, 0.6699, 0.5931], ["C", 0.3331, 0.0024, 0.594], ["C", 0.1672, 0.1676, 0.5947], ["C", 0.3323, 0.5031, 0.5942], ["C", 0.4986, 0.8366, 0.5931], ["C", 0.4999, 0.3359, 0.5931], ["C", 0.6652, 0.6691, 0.5944], ["C", 0.8334, 0.003, 0.5938], ["C", 0.669, 0.1683, 0.5938], ["C", 0.8335, 0.5025, 0.5947], ["C", 0.998, 0.8357, 0.5952], ["C", 0.0032, 0.338, 0.5937], ["Si", 0.1667, 0.6671, 0.5517], ["Si", 0.3332, 0.0005, 0.552], ["Si", 0.1666, 0.1666, 0.5525], ["Si", 0.3329, 0.5003, 0.5521], ["Si", 0.4996, 0.8339, 0.5516], ["Si", 0.4997, 0.3337, 0.5518], ["Si", 0.6664, 0.6668, 0.5523], ["Si", 0.8336, 0.0006, 0.5521], ["Si", 0.6672, 0.1667, 0.552], ["Si", 0.8333, 0.5006, 0.5523], ["Si", 0.9994, 0.8339, 0.5526], ["Si", 0.0007, 0.3342, 0.552], ["C", 0.1667, 0.5, 0.538], ["C", 0.3333, 0.8333, 0.538], ["C", 0.1667, 1.0, 0.538], ["C", 0.3333, 0.3333, 0.538], ["C", 0.5, 0.6667, 0.538], ["C", 0.5, 0.1667, 0.538], ["C", 0.6667, 0.5, 0.538], ["C", 0.8333, 0.8333, 0.538], ["C", 0.6667, 1.0, 0.538], ["C", 0.8333, 0.3333, 0.538], ["C", 0.0, 0.6667, 0.538], ["C", 0.0, 0.1667, 0.538], ["Si", 0.1667, 0.5, 0.496], ["Si", 0.3333, 0.8333, 0.496], ["Si", 0.1667, 1.0, 0.496], ["Si", 0.3333, 0.3333, 0.496], ["Si", 0.5, 0.6667, 0.496], ["Si", 0.5, 0.1667, 0.496], ["Si", 0.6667, 0.5, 0.496], ["Si", 0.8333, 0.8333, 0.496], ["Si", 0.6667, 1.0, 0.496], ["Si", 0.8333, 0.3333, 0.496], ["Si", 0.0, 0.6667, 0.496], ["Si", 0.0, 0.1667, 0.496], ["C", 0.1667, 0.6667, 0.482], ["C", 0.3333, 0.0, 0.482], ["C", 0.1667, 0.1667, 0.482], ["C", 0.3333, 0.5, 0.482], ["C", 0.5, 0.8333, 0.482], ["C", 0.5, 0.3333, 0.482], ["C", 0.6667, 0.6667, 0.482], ["C", 0.8333, 0.0, 0.482], ["C", 0.6667, 0.1667, 0.482], ["C", 0.8333, 0.5, 0.482], ["C", 0.0, 0.8333, 0.482], ["C", 0.0, 0.3333, 0.482], ["Si", 0.1667, 0.6667, 0.4402], ["Si", 0.3333, 0.0, 0.4402], ["Si", 0.1667, 0.1667, 0.4402], ["Si", 0.3333, 0.5, 0.4402], ["Si", 0.5, 0.8333, 0.4402], ["Si", 0.5, 0.3333, 0.4402], ["Si", 0.6667, 0.6667, 0.4402], ["Si", 0.8333, 0.0, 0.4402], ["Si", 0.6667, 0.1667, 0.4402], ["Si", 0.8333, 0.5, 0.4402], ["Si", 0.0, 0.8333, 0.4402], ["Si", 0.0, 0.3333, 0.4402], ["C", 1.0, 0.5, 0.4263], ["C", 0.1667, 0.8333, 0.4263], ["C", 0.0, 0.0, 0.4263], ["C", 0.1667, 0.3333, 0.4263], ["C", 0.3333, 0.6667, 0.4263], ["C", 0.3333, 0.1667, 0.4263], ["C", 0.5, 0.5, 0.4263], ["C", 0.6667, 0.8333, 0.4263], ["C", 0.5, 1.0, 0.4263], ["C", 0.6667, 0.3333, 0.4263], ["C", 0.8333, 0.6667, 0.4263], ["C", 0.8333, 0.1667, 0.4263], ["Si", 1.0, 0.5, 0.3843], ["Si", 0.1667, 0.8333, 0.3843], ["Si", 0.0, 0.0, 0.3843], ["Si", 0.1667, 0.3333, 0.3843], ["Si", 0.3333, 0.6667, 0.3843], ["Si", 0.3333, 0.1667, 0.3843], ["Si", 0.5, 0.5, 0.3843], ["Si", 0.6667, 0.8333, 0.3843], ["Si", 0.5, 1.0, 0.3843], ["Si", 0.6667, 0.3333, 0.3843], ["Si", 0.8333, 0.6667, 0.3843], ["Si", 0.8333, 0.1667, 0.3843], ["C", 0.1667, 0.6667, 0.3704], ["C", 0.3333, 0.0, 0.3704], ["C", 0.1667, 0.1667, 0.3704], ["C", 0.3333, 0.5, 0.3704], ["C", 0.5, 0.8333, 0.3704], ["C", 0.5, 0.3333, 0.3704], ["C", 0.6667, 0.6667, 0.3704], ["C", 0.8333, 0.0, 0.3704], ["C", 0.6667, 0.1667, 0.3704], ["C", 0.8333, 0.5, 0.3704], ["C", 0.0, 0.8333, 0.3704], ["C", 0.0, 0.3333, 0.3704], ["H", 0.1667, 0.6667, 0.3466], ["H", 0.3333, 0.0, 0.3466], ["H", 0.1667, 0.1667, 0.3466], ["H", 0.3333, 0.5, 0.3466], ["H", 0.5, 0.8333, 0.3466], ["H", 0.5, 0.3333, 0.3466], ["H", 0.6667, 0.6667, 0.3466], ["H", 0.8333, 0.0, 0.3466], ["H", 0.6667, 0.1667, 0.3466], ["H", 0.8333, 0.5, 0.3466], ["H", 0.0, 0.8333, 0.3466], ["H", 0.0, 0.3333, 0.3466], ["Si", 0.9971, 0.4966, 0.999], ["Si", 0.1624, 0.8303, 0.0017], ["Si", 0.995, 0.0008, 0.001], ["Si", 0.1612, 0.3312, 0.9994], ["Si", 0.3312, 0.6664, 0.0007], ["Si", 0.3248, 0.1618, 0.9965], ["Si", 0.4962, 0.4988, 0.9991], ["Si", 0.6628, 0.8318, 0.0001], ["Si", 0.4992, 0.0033, 0.0006], ["Si", 0.6653, 0.3335, 0.0002], ["Si", 0.8324, 0.6651, 0.9998], ["Si", 0.8283, 0.1676, 0.9997], ["C", 0.1633, 0.6631, 0.014], ["C", 0.3299, 1.0, 0.0133], ["C", 0.1646, 0.1669, 0.0136], ["C", 0.3294, 0.4978, 0.0136], ["C", 0.4975, 0.8343, 0.0141], ["C", 0.4946, 0.3302, 0.0119], ["C", 0.6646, 0.665, 0.0135], ["C", 0.8276, 0.9997, 0.0137], ["C", 0.6648, 0.1681, 0.0149], ["C", 0.8326, 0.4994, 0.014], ["C", 0.9963, 0.8334, 0.0142], ["C", 0.9968, 0.3317, 0.0138], ["Si", 0.1659, 0.6655, 0.0559], ["Si", 0.333, 0.0008, 0.0555], ["Si", 0.1671, 0.1672, 0.0554], ["Si", 0.3325, 0.4992, 0.0556], ["Si", 0.4997, 0.8337, 0.0558], ["Si", 0.4985, 0.3324, 0.0549], ["Si", 0.6663, 0.6662, 0.0555], ["Si", 0.8321, 0.0001, 0.0557], ["Si", 0.6667, 0.1672, 0.0561], ["Si", 0.8334, 0.4998, 0.0557], ["Si", 0.9991, 0.8333, 0.0559], ["Si", 0.9995, 0.3331, 0.0556], ["C", 0.1667, 0.5, 0.0697], ["C", 0.3333, 0.8333, 0.0697], ["C", 0.1667, 1.0, 0.0697], ["C", 0.3333, 0.3333, 0.0697], ["C", 0.5, 0.6667, 0.0697], ["C", 0.5, 0.1667, 0.0697], ["C", 0.6667, 0.5, 0.0697], ["C", 0.8333, 0.8333, 0.0697], ["C", 0.6667, 1.0, 0.0697], ["C", 0.8333, 0.3333, 0.0697], ["C", 0.0, 0.6667, 0.0697], ["C", 0.0, 0.1667, 0.0697], ["Si", 0.1667, 0.5, 0.1117], ["Si", 0.3333, 0.8333, 0.1117], ["Si", 0.1667, 1.0, 0.1117], ["Si", 0.3333, 0.3333, 0.1117], ["Si", 0.5, 0.6667, 0.1117], ["Si", 0.5, 0.1667, 0.1117], ["Si", 0.6667, 0.5, 0.1117], ["Si", 0.8333, 0.8333, 0.1117], ["Si", 0.6667, 1.0, 0.1117], ["Si", 0.8333, 0.3333, 0.1117], ["Si", 0.0, 0.6667, 0.1117], ["Si", 0.0, 0.1667, 0.1117], ["C", 0.1667, 0.6667, 0.1256], ["C", 0.3333, 0.0, 0.1256], ["C", 0.1667, 0.1667, 0.1256], ["C", 0.3333, 0.5, 0.1256], ["C", 0.5, 0.8333, 0.1256], ["C", 0.5, 0.3333, 0.1256], ["C", 0.6667, 0.6667, 0.1256], ["C", 0.8333, 0.0, 0.1256], ["C", 0.6667, 0.1667, 0.1256], ["C", 0.8333, 0.5, 0.1256], ["C", 0.0, 0.8333, 0.1256], ["C", 0.0, 0.3333, 0.1256], ["Si", 0.1667, 0.6667, 0.1675], ["Si", 0.3333, 0.0, 0.1675], ["Si", 0.1667, 0.1667, 0.1675], ["Si", 0.3333, 0.5, 0.1675], ["Si", 0.5, 0.8333, 0.1675], ["Si", 0.5, 0.3333, 0.1675], ["Si", 0.6667, 0.6667, 0.1675], ["Si", 0.8333, 0.0, 0.1675], ["Si", 0.6667, 0.1667, 0.1675], ["Si", 0.8333, 0.5, 0.1675], ["Si", 0.0, 0.8333, 0.1675], ["Si", 0.0, 0.3333, 0.1675], ["C", 1.0, 0.5, 0.1813], ["C", 0.1667, 0.8333, 0.1813], ["C", 0.0, 0.0, 0.1813], ["C", 0.1667, 0.3333, 0.1813], ["C", 0.3333, 0.6667, 0.1813], ["C", 0.3333, 0.1667, 0.1813], ["C", 0.5, 0.5, 0.1813], ["C", 0.6667, 0.8333, 0.1813], ["C", 0.5, 1.0, 0.1813], ["C", 0.6667, 0.3333, 0.1813], ["C", 0.8333, 0.6667, 0.1813], ["C", 0.8333, 0.1667, 0.1813], ["Si", 1.0, 0.5, 0.2233], ["Si", 0.1667, 0.8333, 0.2233], ["Si", 0.0, 0.0, 0.2233], ["Si", 0.1667, 0.3333, 0.2233], ["Si", 0.3333, 0.6667, 0.2233], ["Si", 0.3333, 0.1667, 0.2233], ["Si", 0.5, 0.5, 0.2233], ["Si", 0.6667, 0.8333, 0.2233], ["Si", 0.5, 1.0, 0.2233], ["Si", 0.6667, 0.3333, 0.2233], ["Si", 0.8333, 0.6667, 0.2233], ["Si", 0.8333, 0.1667, 0.2233], ["C", 0.1667, 0.6667, 0.2373], ["C", 0.3333, 0.0, 0.2373], ["C", 0.1667, 0.1667, 0.2373], ["C", 0.3333, 0.5, 0.2373], ["C", 0.5, 0.8333, 0.2373], ["C", 0.5, 0.3333, 0.2373], ["C", 0.6667, 0.6667, 0.2373], ["C", 0.8333, 0.0, 0.2373], ["C", 0.6667, 0.1667, 0.2373], ["C", 0.8333, 0.5, 0.2373], ["C", 0.0, 0.8333, 0.2373], ["C", 0.0, 0.3333, 0.2373], ["H", 0.1667, 0.6667, 0.261], ["H", 0.3333, 0.0, 0.261], ["H", 0.1667, 0.1667, 0.261], ["H", 0.3333, 0.5, 0.261], ["H", 0.5, 0.8333, 0.261], ["H", 0.5, 0.3333, 0.261], ["H", 0.6667, 0.6667, 0.261], ["H", 0.8333, 0.0, 0.261], ["H", 0.6667, 0.1667, 0.261], ["H", 0.8333, 0.5, 0.261], ["H", 0.0, 0.8333, 0.261], ["H", 0.0, 0.3333, 0.261], ["O", 0.8149, 0.3339, 0.9179], ["O", 0.1454, 0.7537, 0.8613], ["O", 0.7969, 0.4367, 0.8009], ["O", 0.3025, 0.8876, 0.9153], ["O", 0.0575, 0.4845, 0.8329], ["Ti", 0.186, 0.0509, 0.7148], ["O", 0.5023, 0.0085, 0.6439], ["O", 0.6578, 0.322, 0.6428], ["O", 0.4949, 0.1128, 0.7543], ["O", 0.6442, 0.5378, 0.8463], ["O", 0.3467, 0.0503, 0.6977], ["O", 0.4811, 0.4906, 0.6439], ["Ti", 0.0352, 0.5723, 0.8732], ["Ti", 0.0234, 0.398, 0.7431], ["O", 0.6742, 0.4985, 0.9133], ["Tb", 0.8017, 0.8219, 0.6787], ["Ti", 0.2375, 0.2165, 0.8658], ["O", 0.1693, 0.3236, 0.645], ["O", 0.999, 0.1936, 0.9166], ["O", 0.4518, 0.8369, 0.7501], ["Ti", 0.0558, 0.7324, 0.7321], ["O", 0.6747, 0.3366, 0.9638], ["O", 0.4701, 0.2753, 0.7939], ["Ti", 0.905, 0.0231, 0.8236], ["O", 0.9702, 0.6346, 0.9099], ["Ti", 0.4934, 0.6687, 0.9446], ["Ti", 0.0027, 0.1795, 0.6701], ["O", 0.5158, 0.182, 0.9125], ["O", 0.7386, 0.6342, 0.7084], ["Ti", 0.1453, 0.3927, 0.8167], ["O", 0.5606, 0.0071, 0.697], ["O", 0.0949, 0.4809, 0.9008], ["O", 0.6453, 0.8165, 0.9637], ["O", 0.8524, 0.4927, 0.8555], ["O", 0.3447, 0.6683, 0.9643], ["Ti", 0.3216, 0.088, 0.913], ["O", 0.3509, 0.4764, 0.8084], ["O", 0.5631, 0.758, 0.694], ["O", 0.8412, 0.0384, 0.6917], ["O", 0.6512, 0.8439, 0.6431], ["O", 0.5094, 0.3303, 0.6879], ["O", 0.18, 0.3372, 0.853], ["Ti", 0.647, 0.8809, 0.7702], ["Tb", 0.3874, 0.6328, 0.7271], ["O", 0.709, 0.2141, 0.8551], ["O", 0.9484, 0.2175, 0.8186], ["Tb", 0.6251, 0.3541, 0.8765], ["O", 0.3323, 0.6894, 0.6439], ["O", 0.7054, 0.2609, 0.694], ["O", 0.6647, 0.5824, 0.7941], ["O", 0.9939, 0.4862, 0.9625], ["O", 0.5159, 0.0282, 0.9648], ["O", 0.0182, 0.5197, 0.6441], ["Ti", 0.7747, 0.148, 0.7127], ["O", 0.0084, 0.6363, 0.6943], ["Ti", 0.9956, 0.3568, 0.9307], ["Ti", 0.6673, 0.2893, 0.7716], ["Ti", 0.1539, 0.6808, 0.6663], ["O", 0.1658, 0.1734, 0.6902], ["Ti", 0.8017, 0.6018, 0.8225], ["O", 0.9876, 0.0134, 0.9653], ["O", 0.9864, 0.2941, 0.7067], ["O", 0.3549, 0.1785, 0.6446], ["O", 0.4621, 0.7127, 0.9068], ["O", 0.819, 0.6654, 0.6457], ["O", 0.2721, 0.0461, 0.8725], ["O", 0.4914, 0.5128, 0.9628], ["O", 0.7274, 0.0375, 0.7453], ["Ti", 0.4922, 0.4403, 0.8157], ["Ti", 0.801, 0.5038, 0.9372], ["O", 0.1266, 0.5939, 0.7401], ["Ti", 0.4632, 0.8795, 0.8984], ["Ti", 0.4144, 0.9498, 0.7274], ["Ti", 0.5173, 0.1687, 0.6736], ["O", 0.6404, 0.4169, 0.7481], ["O", 0.3153, 0.7652, 0.6954], ["Ti", 0.8393, 0.3213, 0.8271], ["O", 0.1431, 0.3201, 0.9625], ["O", 0.2255, 0.1397, 0.7529], ["Ti", 0.1097, 0.8024, 0.9281], ["O", 0.4184, 0.3104, 0.8502], ["O", 0.5986, 0.7015, 0.7524], ["O", 0.9819, 0.0075, 0.6458], ["O", 0.1505, 0.8126, 0.9662], ["O", 0.0202, 0.8812, 0.7102], ["O", 0.299, 0.1495, 0.9603], ["O", 0.1122, 0.3731, 0.7738], ["Ti", 0.6138, 0.0123, 0.8337], ["O", 0.8372, 0.6539, 0.9637], ["O", 0.1036, 0.9637, 0.9208], ["Ti", 0.3583, 0.352, 0.672], ["Ti", 0.1092, 0.1493, 0.939], ["O", 0.946, 0.7872, 0.8293], ["Ti", 0.1428, 0.9108, 0.8415], ["Ti", 0.3343, 0.0997, 0.7765], ["O", 0.4662, 0.923, 0.8599], ["Ti", 0.498, 0.84, 0.6697], ["O", 0.9121, 0.6819, 0.7576], ["O", 0.3318, 0.452, 0.6996], ["O", 0.8194, 0.1781, 0.9633], ["O", 0.6845, 0.1696, 0.8022], ["O", 0.6338, 0.0144, 0.9131], ["O", 0.8262, 0.3137, 0.7486], ["Tb", 0.7684, 0.4832, 0.6794], ["O", 0.8242, 0.9314, 0.7897], ["O", 0.0815, 0.0588, 0.8422], ["O", 0.2264, 0.8988, 0.7445], ["O", 0.7541, 0.9743, 0.8473], ["Ti", 0.7139, 0.6084, 0.7489], ["O", 0.8713, 0.1899, 0.6437], ["O", 0.2687, 0.2339, 0.9071], ["Ti", 0.6591, 0.1555, 0.939], ["O", 0.1637, 0.8244, 0.6441], ["O", 0.2489, 0.9746, 0.8084], ["O", 0.5527, 0.8824, 0.8038]]}, "structure_after_r2scan": {"lattice_angstrom": [[9.228, 5.328, 0.0], [-9.228, 5.328, 0.0], [0.0, 0.0, 45.097]], "sites_fractional": [["Si", 0.0038, 0.5027, 0.6074], ["Si", 0.1684, 0.8347, 0.6074], ["Si", 0.0002, 0.0017, 0.6088], ["Si", 0.1701, 0.3338, 0.608], ["Si", 0.3356, 0.6699, 0.6069], ["Si", 0.339, 0.169, 0.6087], ["Si", 0.5, 0.4996, 0.6078], ["Si", 0.6668, 0.8365, 0.6069], ["Si", 0.5026, 0.0026, 0.6076], ["Si", 0.6668, 0.3315, 0.6068], ["Si", 0.8321, 0.6662, 0.6089], ["Si", 0.8407, 0.1708, 0.608], ["C", 0.1687, 0.6688, 0.5933], ["C", 0.3351, 0.0012, 0.5942], ["C", 0.1692, 0.1664, 0.5947], ["C", 0.3342, 0.5018, 0.5942], ["C", 0.5007, 0.8355, 0.5933], ["C", 0.5021, 0.3348, 0.5932], ["C", 0.6672, 0.6681, 0.5944], ["C", 0.8352, 0.0018, 0.5938], ["C", 0.6708, 0.1668, 0.5939], ["C", 0.835, 0.501, 0.5945], ["C", 0.0002, 0.8342, 0.5952], ["C", 0.0049, 0.3371, 0.5939], ["Si", 0.167, 0.6669, 0.5516], ["Si", 0.3335, 0.0003, 0.5521], ["Si", 0.1671, 0.1663, 0.5524], ["Si", 0.3331, 0.5001, 0.552], ["Si", 0.5, 0.8338, 0.5516], ["Si", 0.5001, 0.3335, 0.5519], ["Si", 0.6667, 0.6666, 0.5522], ["Si", 0.8337, 0.0004, 0.552], ["Si", 0.6675, 0.1663, 0.552], ["Si", 0.8335, 0.5002, 0.5522], ["Si", 0.9998, 0.8336, 0.5525], ["Si", 0.0009, 0.334, 0.552], ["C", 0.1667, 0.5, 0.538], ["C", 0.3333, 0.8333, 0.538], ["C", 0.1667, 1.0, 0.538], ["C", 0.3333, 0.3333, 0.538], ["C", 0.5, 0.6667, 0.538], ["C", 0.5, 0.1667, 0.538], ["C", 0.6667, 0.5, 0.538], ["C", 0.8333, 0.8333, 0.538], ["C", 0.6667, 1.0, 0.538], ["C", 0.8333, 0.3333, 0.538], ["C", 0.0, 0.6667, 0.538], ["C", 0.0, 0.1667, 0.538], ["Si", 0.1667, 0.5, 0.496], ["Si", 0.3333, 0.8333, 0.496], ["Si", 0.1667, 1.0, 0.496], ["Si", 0.3333, 0.3333, 0.496], ["Si", 0.5, 0.6667, 0.496], ["Si", 0.5, 0.1667, 0.496], ["Si", 0.6667, 0.5, 0.496], ["Si", 0.8333, 0.8333, 0.496], ["Si", 0.6667, 1.0, 0.496], ["Si", 0.8333, 0.3333, 0.496], ["Si", 0.0, 0.6667, 0.496], ["Si", 0.0, 0.1667, 0.496], ["C", 0.1667, 0.6667, 0.482], ["C", 0.3333, 0.0, 0.482], ["C", 0.1667, 0.1667, 0.482], ["C", 0.3333, 0.5, 0.482], ["C", 0.5, 0.8333, 0.482], ["C", 0.5, 0.3333, 0.482], ["C", 0.6667, 0.6667, 0.482], ["C", 0.8333, 0.0, 0.482], ["C", 0.6667, 0.1667, 0.482], ["C", 0.8333, 0.5, 0.482], ["C", 0.0, 0.8333, 0.482], ["C", 0.0, 0.3333, 0.482], ["Si", 0.1667, 0.6667, 0.4402], ["Si", 0.3333, 0.0, 0.4402], ["Si", 0.1667, 0.1667, 0.4402], ["Si", 0.3333, 0.5, 0.4402], ["Si", 0.5, 0.8333, 0.4402], ["Si", 0.5, 0.3333, 0.4402], ["Si", 0.6667, 0.6667, 0.4402], ["Si", 0.8333, 0.0, 0.4402], ["Si", 0.6667, 0.1667, 0.4402], ["Si", 0.8333, 0.5, 0.4402], ["Si", 0.0, 0.8333, 0.4402], ["Si", 0.0, 0.3333, 0.4402], ["C", 1.0, 0.5, 0.4263], ["C", 0.1667, 0.8333, 0.4263], ["C", 0.0, 0.0, 0.4263], ["C", 0.1667, 0.3333, 0.4263], ["C", 0.3333, 0.6667, 0.4263], ["C", 0.3333, 0.1667, 0.4263], ["C", 0.5, 0.5, 0.4263], ["C", 0.6667, 0.8333, 0.4263], ["C", 0.5, 1.0, 0.4263], ["C", 0.6667, 0.3333, 0.4263], ["C", 0.8333, 0.6667, 0.4263], ["C", 0.8333, 0.1667, 0.4263], ["Si", 1.0, 0.5, 0.3843], ["Si", 0.1667, 0.8333, 0.3843], ["Si", 0.0, 0.0, 0.3843], ["Si", 0.1667, 0.3333, 0.3843], ["Si", 0.3333, 0.6667, 0.3843], ["Si", 0.3333, 0.1667, 0.3843], ["Si", 0.5, 0.5, 0.3843], ["Si", 0.6667, 0.8333, 0.3843], ["Si", 0.5, 1.0, 0.3843], ["Si", 0.6667, 0.3333, 0.3843], ["Si", 0.8333, 0.6667, 0.3843], ["Si", 0.8333, 0.1667, 0.3843], ["C", 0.1667, 0.6667, 0.3704], ["C", 0.3333, 0.0, 0.3704], ["C", 0.1667, 0.1667, 0.3704], ["C", 0.3333, 0.5, 0.3704], ["C", 0.5, 0.8333, 0.3704], ["C", 0.5, 0.3333, 0.3704], ["C", 0.6667, 0.6667, 0.3704], ["C", 0.8333, 0.0, 0.3704], ["C", 0.6667, 0.1667, 0.3704], ["C", 0.8333, 0.5, 0.3704], ["C", 0.0, 0.8333, 0.3704], ["C", 0.0, 0.3333, 0.3704], ["H", 0.1667, 0.6667, 0.3466], ["H", 0.3333, 0.0, 0.3466], ["H", 0.1667, 0.1667, 0.3466], ["H", 0.3333, 0.5, 0.3466], ["H", 0.5, 0.8333, 0.3466], ["H", 0.5, 0.3333, 0.3466], ["H", 0.6667, 0.6667, 0.3466], ["H", 0.8333, 0.0, 0.3466], ["H", 0.6667, 0.1667, 0.3466], ["H", 0.8333, 0.5, 0.3466], ["H", 0.0, 0.8333, 0.3466], ["H", 0.0, 0.3333, 0.3466], ["Si", 0.9983, 0.4957, 0.9994], ["Si", 0.1625, 0.8287, 0.0012], ["Si", 0.9957, 0.9986, 0.0008], ["Si", 0.1621, 0.3294, 0.9992], ["Si", 0.3319, 0.6658, 0.0007], ["Si", 0.3279, 0.1609, 0.9974], ["Si", 0.4971, 0.4989, 0.999], ["Si", 0.6631, 0.8305, 0.0003], ["Si", 0.5006, 0.0024, 0.0008], ["Si", 0.667, 0.3329, 0.0001], ["Si", 0.8325, 0.6635, 0.9999], ["Si", 0.8299, 0.1663, 0.0002], ["C", 0.1642, 0.6628, 0.0139], ["C", 0.3306, 0.998, 0.0132], ["C", 0.1658, 0.1654, 0.0133], ["C", 0.3297, 0.4967, 0.0133], ["C", 0.4982, 0.8335, 0.0141], ["C", 0.4963, 0.3301, 0.0117], ["C", 0.6652, 0.6642, 0.0135], ["C", 0.8289, 0.9984, 0.0136], ["C", 0.666, 0.1674, 0.0149], ["C", 0.8335, 0.4984, 0.0141], ["C", 0.9971, 0.8321, 0.014], ["C", 0.9984, 0.3307, 0.0138], ["Si", 0.1661, 0.6654, 0.0558], ["Si", 0.3328, 0.0001, 0.0555], ["Si", 0.1672, 0.1668, 0.0554], ["Si", 0.3324, 0.4989, 0.0555], ["Si", 0.4998, 0.8335, 0.0559], ["Si", 0.4989, 0.3325, 0.0549], ["Si", 0.6664, 0.666, 0.0555], ["Si", 0.8321, 0.9996, 0.0557], ["Si", 0.6669, 0.1671, 0.0561], ["Si", 0.8335, 0.4995, 0.0557], ["Si", 0.9991, 0.833, 0.0558], ["Si", 0.9997, 0.3329, 0.0557], ["C", 0.1667, 0.5, 0.0697], ["C", 0.3333, 0.8333, 0.0697], ["C", 0.1667, 1.0, 0.0697], ["C", 0.3333, 0.3333, 0.0697], ["C", 0.5, 0.6667, 0.0697], ["C", 0.5, 0.1667, 0.0697], ["C", 0.6667, 0.5, 0.0697], ["C", 0.8333, 0.8333, 0.0697], ["C", 0.6667, 1.0, 0.0697], ["C", 0.8333, 0.3333, 0.0697], ["C", 0.0, 0.6667, 0.0697], ["C", 0.0, 0.1667, 0.0697], ["Si", 0.1667, 0.5, 0.1117], ["Si", 0.3333, 0.8333, 0.1117], ["Si", 0.1667, 1.0, 0.1117], ["Si", 0.3333, 0.3333, 0.1117], ["Si", 0.5, 0.6667, 0.1117], ["Si", 0.5, 0.1667, 0.1117], ["Si", 0.6667, 0.5, 0.1117], ["Si", 0.8333, 0.8333, 0.1117], ["Si", 0.6667, 1.0, 0.1117], ["Si", 0.8333, 0.3333, 0.1117], ["Si", 0.0, 0.6667, 0.1117], ["Si", 0.0, 0.1667, 0.1117], ["C", 0.1667, 0.6667, 0.1256], ["C", 0.3333, 0.0, 0.1256], ["C", 0.1667, 0.1667, 0.1256], ["C", 0.3333, 0.5, 0.1256], ["C", 0.5, 0.8333, 0.1256], ["C", 0.5, 0.3333, 0.1256], ["C", 0.6667, 0.6667, 0.1256], ["C", 0.8333, 0.0, 0.1256], ["C", 0.6667, 0.1667, 0.1256], ["C", 0.8333, 0.5, 0.1256], ["C", 0.0, 0.8333, 0.1256], ["C", 0.0, 0.3333, 0.1256], ["Si", 0.1667, 0.6667, 0.1675], ["Si", 0.3333, 0.0, 0.1675], ["Si", 0.1667, 0.1667, 0.1675], ["Si", 0.3333, 0.5, 0.1675], ["Si", 0.5, 0.8333, 0.1675], ["Si", 0.5, 0.3333, 0.1675], ["Si", 0.6667, 0.6667, 0.1675], ["Si", 0.8333, 0.0, 0.1675], ["Si", 0.6667, 0.1667, 0.1675], ["Si", 0.8333, 0.5, 0.1675], ["Si", 0.0, 0.8333, 0.1675], ["Si", 0.0, 0.3333, 0.1675], ["C", 1.0, 0.5, 0.1813], ["C", 0.1667, 0.8333, 0.1813], ["C", 0.0, 0.0, 0.1813], ["C", 0.1667, 0.3333, 0.1813], ["C", 0.3333, 0.6667, 0.1813], ["C", 0.3333, 0.1667, 0.1813], ["C", 0.5, 0.5, 0.1813], ["C", 0.6667, 0.8333, 0.1813], ["C", 0.5, 1.0, 0.1813], ["C", 0.6667, 0.3333, 0.1813], ["C", 0.8333, 0.6667, 0.1813], ["C", 0.8333, 0.1667, 0.1813], ["Si", 1.0, 0.5, 0.2233], ["Si", 0.1667, 0.8333, 0.2233], ["Si", 0.0, 0.0, 0.2233], ["Si", 0.1667, 0.3333, 0.2233], ["Si", 0.3333, 0.6667, 0.2233], ["Si", 0.3333, 0.1667, 0.2233], ["Si", 0.5, 0.5, 0.2233], ["Si", 0.6667, 0.8333, 0.2233], ["Si", 0.5, 1.0, 0.2233], ["Si", 0.6667, 0.3333, 0.2233], ["Si", 0.8333, 0.6667, 0.2233], ["Si", 0.8333, 0.1667, 0.2233], ["C", 0.1667, 0.6667, 0.2373], ["C", 0.3333, 0.0, 0.2373], ["C", 0.1667, 0.1667, 0.2373], ["C", 0.3333, 0.5, 0.2373], ["C", 0.5, 0.8333, 0.2373], ["C", 0.5, 0.3333, 0.2373], ["C", 0.6667, 0.6667, 0.2373], ["C", 0.8333, 0.0, 0.2373], ["C", 0.6667, 0.1667, 0.2373], ["C", 0.8333, 0.5, 0.2373], ["C", 0.0, 0.8333, 0.2373], ["C", 0.0, 0.3333, 0.2373], ["H", 0.1667, 0.6667, 0.261], ["H", 0.3333, 0.0, 0.261], ["H", 0.1667, 0.1667, 0.261], ["H", 0.3333, 0.5, 0.261], ["H", 0.5, 0.8333, 0.261], ["H", 0.5, 0.3333, 0.261], ["H", 0.6667, 0.6667, 0.261], ["H", 0.8333, 0.0, 0.261], ["H", 0.6667, 0.1667, 0.261], ["H", 0.8333, 0.5, 0.261], ["H", 0.0, 0.8333, 0.261], ["H", 0.0, 0.3333, 0.261], ["O", 0.821, 0.3311, 0.9178], ["O", 0.1766, 0.7513, 0.865], ["O", 0.8196, 0.4305, 0.8005], ["O", 0.3197, 0.8988, 0.9173], ["O", 0.0835, 0.4822, 0.8336], ["Ti", 0.201, 0.0507, 0.7149], ["O", 0.5055, 0.0053, 0.6443], ["O", 0.6634, 0.3185, 0.6427], ["O", 0.5131, 0.1074, 0.7544], ["O", 0.6666, 0.5295, 0.846], ["O", 0.362, 0.0503, 0.6984], ["O", 0.4856, 0.4896, 0.6438], ["Ti", 0.0561, 0.5679, 0.8739], ["Ti", 0.0418, 0.3924, 0.7423], ["O", 0.687, 0.4973, 0.9126], ["Tb", 0.8074, 0.8158, 0.6784], ["Ti", 0.2553, 0.2022, 0.8653], ["O", 0.1736, 0.3208, 0.6447], ["O", 0.9935, 0.1858, 0.9163], ["O", 0.4708, 0.8336, 0.7501], ["Ti", 0.0712, 0.7312, 0.7321], ["O", 0.68, 0.3351, 0.9636], ["O", 0.4925, 0.2704, 0.7939], ["Ti", 0.9313, 0.0289, 0.8215], ["O", 0.9823, 0.631, 0.9101], ["Ti", 0.4938, 0.6693, 0.9446], ["Ti", 0.0113, 0.1753, 0.6687], ["O", 0.5249, 0.1859, 0.9133], ["O", 0.7555, 0.63, 0.7087], ["Ti", 0.1713, 0.3931, 0.8157], ["O", 0.5744, 0.9998, 0.6972], ["O", 0.1068, 0.4741, 0.902], ["O", 0.6448, 0.8161, 0.9638], ["O", 0.8747, 0.4858, 0.8552], ["O", 0.345, 0.6681, 0.9642], ["Ti", 0.335, 0.0965, 0.9193], ["O", 0.3769, 0.4768, 0.809], ["O", 0.5698, 0.7486, 0.694], ["O", 0.8522, 0.0338, 0.6919], ["O", 0.6567, 0.8423, 0.6432], ["O", 0.5206, 0.3301, 0.6876], ["O", 0.1901, 0.3158, 0.8501], ["Ti", 0.666, 0.8743, 0.77], ["Tb", 0.3984, 0.6225, 0.7282], ["O", 0.7372, 0.2097, 0.8553], ["O", 0.9692, 0.219, 0.8148], ["Tb", 0.6476, 0.3487, 0.8766], ["O", 0.3362, 0.6863, 0.644], ["O", 0.7146, 0.2546, 0.6939], ["O", 0.6845, 0.5752, 0.794], ["O", 0.9954, 0.4835, 0.9627], ["O", 0.5192, 0.028, 0.965], ["O", 0.0182, 0.5187, 0.6442], ["Ti", 0.7875, 0.1426, 0.7126], ["O", 0.0229, 0.6345, 0.6944], ["Ti", 0.9987, 0.3523, 0.9318], ["Ti", 0.6837, 0.28, 0.7712], ["Ti", 0.1633, 0.6795, 0.6656], ["O", 0.1751, 0.1674, 0.69], ["Ti", 0.8251, 0.5933, 0.8219], ["O", 0.9898, 0.0092, 0.965], ["O", 0.9982, 0.2901, 0.7057], ["O", 0.3589, 0.1776, 0.6447], ["O", 0.4649, 0.7136, 0.9064], ["O", 0.8235, 0.6618, 0.6454], ["O", 0.2799, 0.0367, 0.8731], ["O", 0.4918, 0.5129, 0.9625], ["O", 0.7456, 0.0317, 0.7454], ["Ti", 0.5153, 0.435, 0.8159], ["Ti", 0.8108, 0.5049, 0.9376], ["O", 0.1397, 0.587, 0.7392], ["Ti", 0.4696, 0.8811, 0.8975], ["Ti", 0.4261, 0.939, 0.727], ["Ti", 0.5291, 0.1681, 0.6732], ["O", 0.663, 0.4114, 0.7478], ["O", 0.3268, 0.7646, 0.6959], ["Ti", 0.8637, 0.3194, 0.8271], ["O", 0.1438, 0.3143, 0.962], ["O", 0.2447, 0.1341, 0.7535], ["Ti", 0.1215, 0.803, 0.9268], ["O", 0.438, 0.3031, 0.8507], ["O", 0.6143, 0.6936, 0.7525], ["O", 0.988, 0.005, 0.6455], ["O", 0.149, 0.8088, 0.9655], ["O", 0.0371, 0.8775, 0.7109], ["O", 0.3085, 0.1458, 0.9603], ["O", 0.1436, 0.3773, 0.7722], ["Ti", 0.638, 0.0103, 0.8332], ["O", 0.8353, 0.6497, 0.9638], ["O", 0.1096, 0.962, 0.9208], ["Ti", 0.3682, 0.3479, 0.6713], ["Ti", 0.1042, 0.1421, 0.9378], ["O", 0.9779, 0.7693, 0.8293], ["Ti", 0.1706, 0.9052, 0.8421], ["Ti", 0.3549, 0.0934, 0.7766], ["O", 0.4866, 0.9273, 0.8587], ["Ti", 0.5063, 0.835, 0.6699], ["O", 0.9293, 0.6775, 0.7583], ["O", 0.3365, 0.4448, 0.6991], ["O", 0.8237, 0.1768, 0.9635], ["O", 0.7021, 0.1644, 0.8024], ["O", 0.6385, 0.0137, 0.9131], ["O", 0.8444, 0.3055, 0.7487], ["Tb", 0.7872, 0.4811, 0.6785], ["O", 0.846, 0.9253, 0.7891], ["O", 0.1002, 0.0455, 0.8397], ["O", 0.2432, 0.8916, 0.7452], ["O", 0.7822, 0.9752, 0.846], ["Ti", 0.7322, 0.6026, 0.7489], ["O", 0.8755, 0.1848, 0.6438], ["O", 0.2714, 0.2274, 0.907], ["Ti", 0.6643, 0.1534, 0.9397], ["O", 0.1685, 0.8229, 0.6443], ["O", 0.2798, 0.9694, 0.809], ["O", 0.5754, 0.8757, 0.8039]]}, "definitions": "The barrier for holes is the channel's valence edge less the insulator's, and that for electrons is the insulator's conduction edge less the channel's. By our own rule, the glass's valence edge passes over one filled level for every 20 anions, which in oxides usually puts it 0.2 to 0.7 eV under the highest, and with nitrogen can put it further. Its conduction edge passes over up to as many empty levels that are spread over fewer than ten atoms.", "run_times": ["r²SCAN and HSE06 on the channel's crystal in our DFT code (8 atoms): 8 s on 16 vCPUs (Intel Xeon).", "melt, quench and vibrations of the glass with PET-MAD, 6 runs (106 atoms): 2,047 to 2,187 s each on 4 vCPUs (AMD EPYC).", "r²SCAN relaxation of the glass in our DFT code, 6 runs (106 atoms): 229 to 1,179 s each on 16 vCPUs (AMD EPYC, Intel Xeon).", "levels of the glass in our DFT code, once with HSE06 and twice with dielectric-dependent PBE0, 6 runs (106 atoms): 291 to 486 s each on 16 vCPUs (AMD EPYC, Intel Xeon).", "melt and quench of the insulator on the channel with PET-MAD, 10 runs (283 atoms): 989 to 1,533 s each on 16 vCPUs (AMD EPYC, Intel Xeon).", "r²SCAN relaxation of the stack in our DFT code, 10 runs (379 atoms): 213 to 399 s each on 16 vCPUs (AMD EPYC, Intel Xeon)."]}